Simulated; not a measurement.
{"material": "amorphous Ge₂₉Si₂₄Te₃₁Se₁₆", "nominal_atomic_percent": {"Ge": 29.0, "Se": 16.0, "Si": 24.0, "Te": 31.0}, "how_its_cells_were_made": "A learned potential (a NEP) cooled 6 melts of about 100 atoms (starting temperature 1200 K) at 0.7 K/ps, under 0.3 GPa, and another, PET-MAD, annealed them. VASP, in r²SCAN+rVV10 without spin, then relaxed each glass's atoms and volume at 0 K. The melts were cooled under a load, which was chosen to bring six trial glasses near their measured densities. So fast a quench leaves more disorder than a real glass has, and the composition may really crystallise or unmix.", "cell": "Number 2 of 6. One cell's values scatter about the glass's.", "atoms_in_the_cell": {"Ge": 29, "Se": 16, "Si": 24, "Te": 31}, "structure": {"method": "A learned potential's quench, last relaxed in r²SCAN+rVV10 by our DFT code.", "cubic_cell_side_angstrom": 14.268, "positions_angstrom": {"Ge": [[6.79, 10.01, 2.67], [1.92, 4.34, 0.37], [8.89, 12.96, 3.79], [13.19, 6.8, 14.18], [8.76, 11.68, 7.91], [1.69, 4.26, 6.43], [13.93, 11.9, 11.77], [0.99, 9.38, 11.91], [7.5, 13.98, 1.97], [5.58, 7.07, 13.83], [12.14, 9.94, 9.98], [1.29, 9.51, 5.08], [0.53, 7.01, 8.35], [8.67, 2.8, 4.08], [0.59, 0.89, 13.84], [5.18, 13.23, 10.31], [11.9, 0.46, 11.22], [4.13, 7.08, 3.08], [11.23, 11.64, 8.43], [7.93, 10.09, 0.42], [13.91, 7.73, 2.11], [9.23, 8.89, 5.43], [2.91, 9.21, 3.16], [9.58, 0.71, 5.16], [5.91, 10.03, 10.77], [10.98, 0.09, 0.58], [7.02, 6.95, 11.78], [3.19, 5.86, 5.07], [3.9, 5.66, 1.04]], "Se": [[6.41, 3.26, 8.81], [4.24, 0.33, 8.57], [5.29, 14.04, 4.78], [13.76, 2.82, 8.42], [9.59, 4.2, 7.46], [13.25, 3.88, 12.08], [6.69, 6.31, 6.52], [6.54, 3.01, 5.15], [3.99, 12.59, 1.46], [11.72, 12.89, 12.74], [12.88, 3.16, 1.94], [5.25, 3.78, 1.84], [5.3, 0.14, 12.39], [11.79, 8.64, 2.98], [8.35, 4.97, 11.65], [3.86, 11.3, 10.31]], "Si": [[0.7, 1.37, 9.79], [0.5, 5.36, 13.05], [12.24, 13.72, 9.06], [5.16, 14.26, 2.47], [11.25, 8.09, 8.72], [3.87, 1.91, 1.84], [9.94, 2.19, 8.54], [4.59, 10.89, 2.89], [2.99, 1.77, 9.85], [7.35, 4.17, 6.94], [2.63, 2.1, 14.08], [1.98, 1.91, 3.31], [12.03, 1.41, 7.81], [13.92, 1.7, 11.83], [8.02, 6.86, 4.7], [5.07, 4.79, 9.83], [4.4, 11.92, 4.95], [11.61, 9.14, 5.19], [6.5, 7.64, 3.06], [3.86, 1.87, 12.07], [13.26, 0.93, 1.34], [0.77, 3.76, 2.42], [10.17, 6.35, 11.92], [7.88, 10.8, 4.67]], "Te": [[0.39, 9.58, 9.16], [12.19, 11.49, 5.92], [7.62, 6.55, 1.08], [5.47, 7.3, 9.68], [2.1, 11.92, 5.91], [2.52, 1.87, 5.77], [1.54, 12.83, 13.3], [2.71, 7.88, 6.79], [11.77, 5.98, 10.0], [2.68, 4.2, 9.14], [9.8, 5.21, 3.96], [0.54, 5.8, 3.98], [6.0, 10.65, 6.43], [5.37, 9.74, 13.57], [12.47, 7.18, 6.63], [7.69, 12.28, 10.41], [2.0, 6.83, 11.69], [8.62, 2.07, 1.56], [5.11, 4.06, 12.23], [9.75, 1.94, 11.07], [11.04, 12.37, 2.42], [0.52, 14.12, 3.05], [9.06, 8.63, 11.73], [8.42, 0.46, 7.49], [12.16, 1.03, 5.35], [1.26, 9.59, 1.2], [12.72, 8.97, 12.85], [8.84, 8.74, 8.04], [7.97, 12.74, 14.05], [10.88, 5.63, 14.2], [0.47, 13.23, 9.12]]}}, "density": {"method": "The volume that VASP's r²SCAN+rVV10 gave after the learned potential's quench.", "known_error": "It was about 4% under the measured density in 32 chalcogenide glasses and films.", "g_per_cm3": 4.57}, "thermal_conductivity": {"method": "Calculated by the harmonic theory of Allen and Feldman, in r²SCAN+rVV10 without spin, by our plane-wave PAW DFT code. That relaxed the cell's atoms again at its volume, to 0.003 eV/Å, and found its force constants by perturbation theory, at 300 eV and Γ. They were interpolated to 4×4×4 wavevectors. The long-ranged forces of the Born charges are left out in this cell, where the filled and empty levels at that k-point, which may be a defect's, lie within 0.5 eV, and the levels there are smeared by 0.05 eV. A mode's diffusivity sums its couplings to the others by the heat flux, and we gave that sum's delta function a Gaussian's standard deviation of 0.44 meV, which is four spacings of the lower half of the modes. The modes have Bose–Einstein statistics, and the structure is frozen at every temperature. Anharmonicity, the long free paths of sound waves, any electrons' heat and a film's interfaces are left out.", "known_error": "It usually reads low, and it failed its check on changes. For about 35 chalcogenide glasses and films at room temperature, it gave a median of about 0.75 of the measured value, and 0.6 to 1.15 for eight in ten. Most bulk selenides read about 0.7, as did Ge₂Sb₂Te₅, the best-measured film, while one laboratory's films and two Te-rich glasses mostly read high. It followed the changes among bulk Ge–Ga–Se glasses, but among like tellurides it did worse than assuming none. Other temperatures are unchecked, and many such glasses soften or crystallise below 600 K.", "at_300_k_w_per_m_k": 0.162, "along_x_y_and_z_at_300_k_w_per_m_k": [0.154, 0.177, 0.155], "by_temperature_w_per_m_k": {"100 K": 0.146, "150 K": 0.155, "200 K": 0.159, "250 K": 0.161, "300 K": 0.162, "400 K": 0.163, "500 K": 0.164, "600 K": 0.164}}, "run_times": ["r²SCAN+rVV10 relaxation, perturbation theory and Allen–Feldman sums in our DFT code (100 atoms): 806 s on 16 vCPUs (AMD EPYC)."]}